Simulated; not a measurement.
{"title": "A matched pair for the selective deposition of Cu: Cu(dmap)₂, with no inhibitor, on Cu(111) and on SiOCH", "precursor": "Cu(dmap)₂ [bis(1-dimethylamino-2-propoxo)copper]", "co-reactant": "H₂ [hydrogen]", "series": ["Selective deposition: each precursor, with no inhibitor, on two surfaces. The first is bare Cu(111), and the second is methylated amorphous SiO₂ (a model of SiOCH), with 2.8 Si–CH₃ and 1.4 OH per nm²"], "method": "Plane-wave PAW DFT, on periodic slabs. Learned potentials quenched any glass and proposed the poses and paths, and r²SCAN+rVV10 refined the lowest, so it gives the structures, bond lengths and charges. The other functionals' energies are single points on those structures, with hybrids only where the slab has a gap. A lower pose or path may exist, and only a few sorts of first reaction were searched.", "known_errors": "Such calculations failed our test of whether they predict a measured selectivity. A kinetic rule, which we fixed beforehand, turned their energies into a call of growth on one surface, on the other, or with no selectivity. It was right for 22 of 50 published cases (44%), where always saying “no selectivity” is right for 25. Of the 25 selective cases it got 6 and had 3 backwards, and it called 9 of the other 25 selective. Where all the functionals agreed it was right for 19 of 38. On 24 further cases it got 11, as does that same guess. This tests the slabs, the energies and that rule together, and says nothing of any one energy's accuracy. The simpler comparisons of rates that are given here weren't tested themselves, and neither they nor the methods' agreement should be read as a forecast of whether or where a film grows. Each surface is one small, ideal patch, which is taken to stay as it is. A rate is that of the most reactive site that was found, however scarce, so a face with few such sites can seem as reactive as one with many. Steps, grain boundaries, dirt, later reactions, the precursor's decomposition in the gas and the growth of nuclei are left out, so a ratio of first steps' rates isn't a film's selectivity. This method's transition states missed our check against measurements: r²SCAN+rVV10 put 18 of 19, mostly of small molecules on silicon and metals, lower against the gas than experiments do, and was off by 0.38 eV on average (76% of their mean size, or 3.7 decades in a rate at 250 °C), and rev-vdW-DF2 by 0.30 eV (59%). A second check judged r²SCAN+rVV10's mean errors by pass marks that we fixed beforehand. Its measurements are mostly of small molecules, and its desorptions mostly of weakly bound ones, near 200 K. The 55 free-energy barriers to desorption from metals were 22% off, mostly too high, which passes, but is no better than guessing one value for all (rev-vdW-DF2 was 30% off, mostly too low, and misses). Without Au and Ag r²SCAN+rVV10's error is 32%, which would miss. The 31 on bare oxides and graphite were 18% off, which passes (rev-vdW-DF2 was 29% off, and misses). The 20 prefactors of desorption were 1.5 decades off, mostly too high, which only just passes, but is no better than guessing one value for all. The 16 free-energy barriers to a first reaction on metals were 26% off, mostly too low, which misses (rev-vdW-DF2 was 26% off, mostly too low, and misses). The 14 free-energy barriers to a layer's decomposition on metals were 51% off, mostly too high, which misses, and is no better than guessing one value for all (rev-vdW-DF2 was 50% off, and misses). The worst was four times too high, in a perfect layer that left its fragments no free site, and 3 more layers gave no value. The 10 chances that a precursor reacts at a collision were 4.2 decades off, too high in 8, which misses, and is no better than guessing one value for all (rev-vdW-DF2 was 4.0 decades off, too high in 8, and misses). About half of those references are our estimates from the dose that saturates a face, whereas the calculation is for its best site. The 12 chances that H₂ or CH₄ reacts at a collision with a metal were 1.6 decades off, too high in 12, which passes (rev-vdW-DF2 was 1.0 decades off, too high in 10, and passes). The 43 full layers' densities were 27% off, which misses. On metals the outcome was right for 42 of 43 molecules that react on heating, and 18 of 27 that leave whole, which misses. Another 5 of its slowest cases hadn't ended. No rate was checked for a precursor of Mo, Ru or Hf, on a native oxide, or for any precursor on a layer. The SiOCH slab may not be in its lowest form. ", "definitions": "Energies are electronic ones, in eV, with no zero-point term. A binding energy, a top and a reaction energy count from the surface and the molecule apart, and are negative where they lie lower. A reaction's top is its highest saddle, or what stands in for one, and its products may lie higher still. Its barrier is that top above the whole molecule's bound state, as it's given. No barrier was searched between that state and the gas or a path's start, so the desorption barrier is taken as the binding's size. A reaction's values are those of the site where its path was followed, and its product may lie lower at another. A table of the fastest reaction's rates takes each method's own fastest at each temperature. A star marks what is bound to the surface, and ·H a molecule or ligand that has taken up a hydrogen.", "rates": {"about": "Rates are by transition-state theory, from each named method's energies on r²SCAN+rVV10's structures, with a value for each temperature. The spread is the range of the methods' logarithms. rev-vdW-DF2 and optB88-vdW are close kin, so their agreement shows little. Gases are ideal, with their translation, rigid rotation, symmetry number and spin. Calculated vibrations are r²SCAN+rVV10's harmonic ones, of the whole molecule and of the surface's light atoms that it engages. A small imaginary one counts as real, and any under 50 cm⁻¹ is raised to that. Estimated vibrations come from a rule of ours, which turns a gas's rigid motions into soft vibrations and is fitted to calculated ones, so their prefactors are only typical ones. On 919 calculated states, most of them outside that fit, it misses the free energy's thermal part by 12% on average (about 13-fold in a rate at 280 °C), and by far more with bulky ligands, so it's shifted to match a like calculated state where there is one. Every site is taken to cover 0.2 nm², to match the calculated one, to ignore its neighbours and to trap each molecule that strikes it while it's empty. Desorption follows from that by detailed balance. “At once” marks a constant over kT/h, about 10¹³ s⁻¹, where this theory fails and no spread is given. A reaction's rate is how fast an unreacted site is converted for good, if that were its only reaction. A product can fall back until its by-product leaves, or until a further step uses it up, which is assumed to take a second. Only the time that a site spends unreacted is counted, so a rate can exceed that step's. An H atom that splits off an arriving molecule on a metal is assumed not to return. The rate includes the wait for a molecule, so it can't exceed the collisions, and methods that all reach that limit may still differ on the barrier. Tunnelling, other conformers and a weakly bound molecule's free gliding are left out, so the spread isn't the whole error. These are single steps on an ideal face, and not rates of growth.", "celsius": [150, 250, 350], "pressures_Pa": {"precursor": 10, "co-reactant": 100}}, "surfaces": {"Cu(111)": {"is": "bare Cu(111)", "work_function_eV": {"r²SCAN+rVV10": 4.94}}, "SiOCH": {"is": "methylated amorphous SiO₂ (a model of SiOCH), with 2.8 Si–CH₃ and 1.4 OH per nm²", "note": "This is one patch of 1.5 nm² of one glass, whose sites differ from each other and from other patches'. It has strained small rings, and hollows about 5 Å deep. Its methyls are all on top, where a real low-k film also has them inside, and often pores.", "slab's_band_edges_from_the_vacuum_eV": {"r²SCAN+rVV10": {"highest_filled": -7.73, "lowest_empty": -1.43}, "HSE06-D3(BJ)": {"highest_filled": -8.57, "lowest_empty": -1.24}}}}, "precursor_on_the_clean_surfaces": {"Cu(111)": {"cell": "1.48 nm², 108 atoms before the gas, 3×3 k-points and 540 eV", "doubts": ["Some of these results are doubtful; see the notes after them."], "whole_molecule": {"held_by": "2 bonds between its O and the face's Cu and 2 bonds between its Cu and the face's Cu", "shortest_distances_Å": {"its O to the face's Cu": 2.02, "its Cu to the face's Cu": 2.55}, "its_most_stretched_bond": "Cu–N, by 16%", "bader_charge_of_the_bound_molecule_e": -0.39, "binding_energy_eV": {"r²SCAN+rVV10": -2.65, "rev-vdW-DF2": -2.21, "optB88-vdW": -2.45, "spread": "0.44 eV (17%)"}, "vibrations": "calculated", "desorption": {"log10_prefactor_per_second_at_250_C": 18.5, "log10_rate_constant_per_second": {"r²SCAN+rVV10": [-12.7, -6.7, -2.7], "rev-vdW-DF2": [-7.4, -2.4, 0.9], "optB88-vdW": [-10.3, -4.7, -1.0], "spread": [5.3, 4.3, 3.6]}}}, "fastest_reaction_by_r²SCAN+rVV10_at_250_C": {"equation": "Cu(dmap)₂ → Cu(dmap)* + dmap*", "doubts": ["Some of these results are doubtful; see the notes after them."], "sort": "scission of its Cu–dmap bond", "lengths_at_its_top_Å": {"Cu–O, parting": 2.45, "Cu–N, parting": 2.14}, "bader_charge_of_the_gas's_atoms_at_its_end_e": -0.77, "barrier_eV": {"r²SCAN+rVV10": 0.47, "rev-vdW-DF2": 0.53, "optB88-vdW": 0.54, "spread": "0.07 eV (15%)"}, "top_eV": {"r²SCAN+rVV10": -2.18, "rev-vdW-DF2": -1.68, "optB88-vdW": -1.91, "spread": "0.50 eV (23%)"}, "reaction_energy_eV": {"r²SCAN+rVV10": -3.13, "rev-vdW-DF2": -2.56, "optB88-vdW": -2.79, "spread": "0.57 eV (18%)"}, "vibrations": "calculated", "log10_prefactor_per_second_at_250_C": 12.9, "notes_on_the_results": {"doubts": ["By r²SCAN+rVV10 at 250 °C its product mostly falls back, so its rate rests on the assumed further step, and would be higher if that is quicker, as when its parts move apart on the metal or one of them desorbs.", "One of its bonds parts where no saddle was located, so its saddle is that of another stage.", "Its reaction energy is that of a lower form of the product, to which no way was calculated."]}}, "log10_rate_of_the_fastest_reaction_per_site_per_second": {"r²SCAN+rVV10": [4.1, 3.6, 4.0], "rev-vdW-DF2": [3.3, 3.7, 4.1], "optB88-vdW": [3.1, 3.4, 4.1], "spread": [1.0, 0.3, 0.1]}, "other_reactions": [{"equation": "Cu(dmap)₂ → C₁₀H₂₃CuN₂O₂* + H*, by C–H scission", "doubts": ["Some of these results are doubtful; see the notes after them."], "r²SCAN+rVV10": {"top_eV": -1.59, "reaction_energy_eV": -2.31}, "notes_on_the_results": {"doubts": ["Its reaction energy is that of a lower form of the product, to which no way was calculated."]}}], "notes_on_the_results": {"doubts": ["The lowest pose, at -2.88 eV in r²SCAN+rVV10, has one of the molecule's own bonds open. It isn't taken as the bound molecule, as a reaction's path opens such a bond on its way. That can be easy, and a molecule that settles in that pose is held more firmly, and may face higher barriers, than is given."]}}, "SiOCH": {"cell": "1.45 nm², 109 atoms before the gas, 1×1 k-points and 540 eV", "whole_molecule": {"held_by": "1 hydrogen bond between its O and the face's H", "shortest_distances_Å": {"its O to the face's H": 1.41}, "bader_charge_of_the_bound_molecule_e": 0.09, "binding_energy_eV": {"r²SCAN+rVV10": -1.38, "rev-vdW-DF2": -1.29, "optB88-vdW": -1.66, "HSE06-D3(BJ)": -1.53, "ωB97M-V": -1.43, "spread": "0.37 eV (27%)"}, "vibrations": "calculated", "desorption": {"log10_prefactor_per_second_at_250_C": 19.1, "log10_rate_constant_per_second": {"r²SCAN+rVV10": [3.6, 6.6, 8.6], "rev-vdW-DF2": [4.7, 7.4, 9.3], "optB88-vdW": [0.3, 3.9, 6.4], "HSE06-D3(BJ)": [1.9, 5.2, 7.4], "ωB97M-V": [3.0, 6.1, 8.2], "spread": [4.4, 3.5, 2.9]}}}, "fastest_reaction_by_r²SCAN+rVV10_at_250_C": {"equation": "O–H* + Cu(dmap)₂ → O–Cu(dmap)* + Hdmap", "sort": "exchange of its dmap with the face's O–H", "lengths_at_its_top_Å": {"O–H, parting": 1.6, "H–O, forming": 1.0, "Cu–O, forming": 2.12}, "barrier_eV": {"r²SCAN+rVV10": 0.4, "rev-vdW-DF2": 0.45, "optB88-vdW": 0.42, "HSE06-D3(BJ)": 0.44, "ωB97M-V": 0.29, "spread": "0.16 eV (40%)"}, "top_eV": {"r²SCAN+rVV10": -0.99, "rev-vdW-DF2": -0.85, "optB88-vdW": -1.24, "HSE06-D3(BJ)": -1.09, "ωB97M-V": -1.14, "spread": "0.39 eV (39%)"}, "reaction_energy_with_the_by_product_in_the_gas_eV": {"r²SCAN+rVV10": 0.06, "rev-vdW-DF2": 0.0, "optB88-vdW": -0.16, "HSE06-D3(BJ)": -0.18, "ωB97M-V": -0.08, "spread": "0.24 eV"}, "desorption_barrier_of_the_by_product_eV": {"r²SCAN+rVV10": 1.18, "rev-vdW-DF2": 0.95, "optB88-vdW": 1.2, "HSE06-D3(BJ)": 1.05, "ωB97M-V": 1.23, "spread": "0.28 eV (24%)"}, "vibrations": "calculated", "log10_prefactor_per_second_at_250_C": 12.7}, "log10_rate_of_the_fastest_reaction_per_site_per_second": {"r²SCAN+rVV10": [2.7, 3.4, 3.5], "rev-vdW-DF2": [3.7, 3.7, 3.2], "optB88-vdW": [2.1, 4.1, 4.1], "HSE06-D3(BJ)": [3.7, 4.1, 4.1], "ωB97M-V": [3.6, 4.1, 4.0], "spread": [1.6, 0.7, 0.9]}}}, "co_reactant_on_the_clean_surface": {"Cu(111)": {"cell": "0.88 nm², 64 atoms before the gas, 4×4 k-points and 510 eV", "whole_molecule": {"held_by": "no bond or hydrogen bond, going by distances", "shortest_distances_Å": {"its H to the face's Cu": 2.99}, "bader_charge_of_the_bound_molecule_e": -0.01, "binding_energy_eV": {"r²SCAN+rVV10": -0.04, "rev-vdW-DF2": -0.04, "optB88-vdW": -0.06, "spread": "0.02 eV"}, "vibrations": "calculated", "desorption": {"log10_prefactor_per_second_at_250_C": 11.4, "log10_rate_constant_per_second": {"r²SCAN+rVV10": [11.9, 11.8, 11.7], "rev-vdW-DF2": [12.0, 11.9, 11.8], "optB88-vdW": [11.8, 11.7, 11.6], "spread": [0.2, 0.2, 0.2]}}}, "fastest_reaction_by_r²SCAN+rVV10_at_250_C": {"equation": "H₂ → H* + H*", "doubts": ["Some of these results are doubtful; see the notes after them."], "sort": "scission of its H–H bond", "lengths_at_its_top_Å": {"H–H, parting": 0.91}, "bader_charge_of_the_gas's_atoms_at_its_end_e": -0.6, "barrier_eV": {"r²SCAN+rVV10": 0.37, "rev-vdW-DF2": 0.57, "optB88-vdW": 0.68, "spread": "0.31 eV (84%)"}, "top_eV": {"r²SCAN+rVV10": 0.33, "rev-vdW-DF2": 0.53, "optB88-vdW": 0.62, "spread": "0.29 eV (88%)"}, "reaction_energy_eV": {"r²SCAN+rVV10": -0.73, "rev-vdW-DF2": -0.38, "optB88-vdW": -0.28, "spread": "0.45 eV (62%)"}, "vibrations": "calculated", "log10_prefactor_per_second_at_250_C": 9.6, "notes_on_the_results": {"doubts": ["By r²SCAN+rVV10 at 250 °C its H could return within a second, so its rate holds only if that H is carried off.", "Its reaction energy is that of a lower form of the product, to which no way was calculated."]}}, "log10_rate_of_the_fastest_reaction_per_site_per_second": {"r²SCAN+rVV10": [0.7, 1.4, 1.8], "rev-vdW-DF2": [-1.7, -0.6, 0.2], "optB88-vdW": [-2.8, -1.5, -0.6], "spread": [3.5, 2.9, 2.4]}}}, "comparison": {"about": "These are calculated steps on ideal slabs, and no forecast of whether or where a film grows, even where the methods agree. A rule that we built on such steps called 22 of 50 published cases of selective deposition rightly (44%), where always saying “no selectivity” gets 25. What follows comes from the same states as the rates above. The precursor's uptake is how often an empty site gains it for at least a second. Where the bound molecule stays that long, every collision is assumed to count, less any that a calculated saddle before that state turns back. Otherwise it's the collisions times the chance of its likeliest reaction that leaves its central atom there. It has a range where a product can fall back or carry that atom off, or where the whole molecule, if it ignored its neighbours, would fill most sites but leaves within a second, as the further step that uses that state up takes a second or no time. Where r²SCAN+rVV10 has a by-product leave within that second, its calculated exit is the further step, and gives no range.", "log10_of_the_precursor's_uptake_on_Cu(111)_over_that_on_SiOCH": {"r²SCAN+rVV10": [0.9, 0.7, 0.6], "rev-vdW-DF2": [0.4, 0.4, 0.9], "optB88-vdW": [0.0, 0.0, 0.0], "spread": [0.9, 0.7, 0.9]}, "at_250_C": "By r²SCAN+rVV10, on Cu(111) the precursor binds by 2.7 eV and stays, and is assumed to be taken up at every collision, which is an upper limit, as any barrier on its way in is left out. On SiOCH the precursor is taken up by reacting (O–H* + Cu(dmap)₂ → O–Cu(dmap)* + Hdmap), at about 10^3 s⁻¹. Its calculated uptake is within tenfold on the two by all 3 methods. It's over 1 s⁻¹ on both by all 3 methods."}, "run_times": {"about": "Measured hours of all the calculations that this pair draws on, most of which other records share. A card is a GPU.", "programs": ["dft", "dft", "PET-MAD-S 1.6.0", "dft-python", "simple-dftd3 1.7"], "r²SCAN+rVV10": {"core_hours": 2580.43}, "rev-vdW-DF2": {"core_hours": 90.86}, "optB88-vdW": {"core_hours": 114.97}, "HSE06-D3(BJ)": {"core_hours": 11.08}, "ωB97M-V": {"core_hours": 37.15, "card_hours": 0.01}, "searches, and other runs": {"core_hours": 240.8, "card_hours": 0.04}}}